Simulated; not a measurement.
{"formula": "Cs2K3TlBr6", "space_group": "C2/m", "property": "orbital make-up of the electronic states", "method": {"name": "r²SCAN+rVV10, with Löwdin's projections of the states", "program": "our DFT code", "known_error": "In our tests on 61 crystals, our DFT code and VASP agreed within 0.05 eV on a centre and 1 point on a share nine times in ten, but another choice of orbitals often changes a share by 10 to 60% of itself, and typically moves a centre by 0.1 eV, or by 0.3 for an early metal's d and 0.7 for a metal's p."}, "notes": ["Our DFT code projects the states on free atoms' orbitals, made orthogonal by Löwdin's method, and our own script averages over energy, so counts and shares are approximate.", "A shell's centre is the mean energy of the middle 80% of its filled states, over all its element's atoms, and its marks are the means around their 10% and 90% points. Its count includes its share of the bonds, so a formally empty shell has one too.", "Energies are from the valence-band top, and states are counted down to −17 eV. A shell may have gaps between its marks, so its centre is a mean and needn't be a level. Weight in a distant band can pull a mark far out, and the centre too.", "The shares of the highest filled and the lowest empty state are means over any states that are degenerate with them. Those within 0.3 eV can differ, since a flatter band nearby can outweigh that state.", "The rest of the states lies in shells that aren't named, such as most elements' outer s, or in no orbital, as between the atoms. Most metals' empty p shells aren't projected on, so their neighbours' counts and shares take in part of that weight.", "The empty d shell of Cs isn't projected on, so the other atoms' shares take in part of that weight.", "These states are calculated without spin–orbit coupling, which would split Br 4p, Cs 5p and Tl 6p.", "The remaining notes are on the crystal's structure and ground state.", "Without spin–orbit coupling, the gap in r²SCAN+rVV10 of a halide of Tl or Pb is typically about 10% too narrow.", "With spin–orbit coupling a gap in r²SCAN+rVV10 is usually too narrow, so it needn't be nearer the real one than the gap without."], "structure": {"cell": {"a": 20.991, "b": 4.751, "c": 9.673, "beta": 104.55}, "sites": [["Cs", "4i", 0.3346, 0, 0.1688], ["K", "2a", 0, 0, 0], ["K", "4i", 0.3328, 0, 0.6635], ["Tl", "2c", 0, 0, 0.5], ["Br", "4i", 0.1599, 0, 0.1011], ["Br", "4i", 0.1668, 0, 0.5639], ["Br", "4i", 0.4931, 0, 0.7474]], "relaxed_in": "r²SCAN+rVV10", "starting_structure": "a calculated one from the Alexandria database"}, "values": {"filled_shells": {"Cs 5p": {"electrons_per_atom": 6.0, "centre_eV": -6.79, "lower_mark_eV": -6.9, "upper_mark_eV": -6.7}, "K 3p": {"electrons_per_atom": 6.0, "centre_eV": -11.96, "lower_mark_eV": -12.2, "upper_mark_eV": -11.8}, "Tl 6s": {"electrons_per_atom": 2.0, "centre_eV": -3.32, "lower_mark_eV": -4.0, "upper_mark_eV": -0.1}, "Tl 6p": {"electrons_per_atom": 0.8, "centre_eV": null, "lower_mark_eV": null, "upper_mark_eV": -1.0}, "Br 4p": {"electrons_per_atom": 5.7, "centre_eV": -0.97, "lower_mark_eV": -1.4, "upper_mark_eV": -0.6}}, "shares_within_0.3_eV_of_the_valence_band_top_percent": {"Br 4p": 77, "Tl 6s": 21, "the rest": 2}, "shares_within_0.3_eV_of_the_conduction_band_bottom_percent": {"Tl 6p": 65, "Br 4p": 8, "the rest": 27}, "shares_of_the_highest_filled_state_percent": {"Br 4p": 78, "Tl 6s": 21, "the rest": 1}, "shares_of_the_lowest_empty_state_percent": {"Tl 6p": 58, "Br 4p": 5, "the rest": 37}}, "ground_state": {"method": "r²SCAN+rVV10", "program": "our DFT code", "energy_above_hull_meV_per_atom": 32, "magnetic_order": "none"}, "notes_on_the_results": {"notes": ["Part of Tl 6p lies far down, among the s bands, which pull its lower mark down to −13.2 eV, and can pull its centre too, which comes out at −2.87 eV, so neither is given as a value.", "The highest energy at which Cs 5p holds most of the states is −6.67 eV, and the next band begins 2.65 eV above that. The highest energy at which K 3p holds most of the states is −11.77 eV, and the next band begins 2.00 eV above that."]}, "run_times": {"this_property": ["Our DFT code, r²SCAN+rVV10 single point with density of states (12 atoms, 108 k-points, 864-point k-mesh for the density of states): 2.6 min on 16 vCPUs (Intel Xeon)."]}}